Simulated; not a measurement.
{"formula": "MgTiZn2", "space_group": "Fm-3m", "property": "relaxed structure and formation energy", "method": {"name": "r²SCAN", "program": "our DFT code", "known_error": "On alloys and other crystals with few anions or none in our tests, it missed measured formation enthalpies by 0.05 eV per atom and volumes by 1.5% on average. Its competing phases and elements may have used any of our builds. Put on one zero, their energies agreed within 0.13 meV per atom in nine of ten, but about one magnetic run in fifty ended in another state."}, "notes": ["A learned potential took the relaxation's first steps, and DFT finished it. No distortion of lower symmetry was looked for, except any that an order of spins or orbitals brings, so the crystal may be unstable against one.", "The hull is built from a list of measured and predicted phases of these elements, in the same method. Most of those were relaxed by a learned potential and then loosely by DFT, which in a few left the potential's cell as it was.", "In our tests the cohesive energies of 22 transition metals missed by 0.4 eV per atom on average, and a compound carries its elements' errors in proportion.", "The states at the Fermi level are averaged over about 0.1 eV.", "The formation energy is relative to hcp Mg, ω-Ti (lower in r²SCAN than its usual form) and hcp Zn."], "structure": {"cell": {"a": 6.332}, "sites": [["Mg", "4a", 0, 0, 0], ["Ti", "4b", 0.5, 0.5, 0.5], ["Zn", "8c", 0.25, 0.25, 0.25]], "relaxed_in": "r²SCAN", "before_relaxation": {"source": "a calculated one from the Open Quantum Materials Database", "space_group": "Fm-3m", "cell": {"a": 6.352}, "sites": [["Mg", "4a", 0, 0, 0], ["Ti", "4b", 0.5, 0.5, 0.5], ["Zn", "8c", 0.25, 0.25, 0.25]]}}, "values": {"formation_energy_eV_per_atom": -0.118, "energy_above_hull_meV_per_atom": 100, "cohesive_energy_eV_per_atom": 2.45, "band_gap_eV": 0.0, "states_at_fermi_level_per_eV_per_atom": 0.4, "unenhanced_sommerfeld_coefficient_mJ_per_K2_per_mol_of_atoms": 0.94, "density_g_per_cm3": 5.31, "volume_Å3_per_atom": 15.87, "magnetic_order": "none", "dimensions_of_bonding": 3, "is_polar": false, "nearest_neighbours_Å": {"Mg–Zn": 2.74, "Ti–Zn": 2.74}, "neighbours": {"Mg": "8 Zn at 2.74 Å and 6 Ti at 3.17 Å", "Ti": "8 Zn at 2.74 Å and 6 Mg at 3.17 Å", "Zn": "4 Mg at 2.74 Å, 4 Ti at 2.74 Å and 6 Zn at 3.17 Å"}, "lowest_mixture_of_other_formulas": [{"formula": "TiZn2", "space_group": "P6_3/mmc", "share_of_atoms": 0.75, "formation_energy_eV_per_atom": -0.29, "structure_is_from": "the Materials Project"}, {"formula": "Mg", "share_of_atoms": 0.25}], "energy_above_that_mixture_meV_per_atom": 100}, "repeats": [{"of": "relaxation and ground state", "report": ["VASP relaxed MgTiZn₂ again in r²SCAN, from our DFT code's structure but with its own starting spins, with VASP's own PAW files and energies of the elements. Our DFT code's values are in brackets.", "It has space group Fm-3m, with a = 6.331 Å (6.332 Å).", "Formation energy: −0.124 eV per atom (−0.118).", "Volume: 15.86 Å³ per atom (15.87).", "Gap: 0.00 eV (0.00)."], "run_times": {"this_calculation": ["The learned potential PET-OMat, finite-difference Hessian to precondition DFT's relaxation, 3 runs (4 atoms): 7 to 9 s each on 4 vCPUs (Intel Xeon), summing to 25 s."]}}], "notes_on_the_results": {"notes": ["Another structure of this formula, one from Alexandria in space group P4/mmm, lies 40 meV per atom below the crystal. That structure has a formation energy of −0.158 eV per atom and 15.9 Å³ per atom, and is listed with 4 atoms in its primitive cell. On its own mesh of k-points, that structure's gap is zero in r²SCAN.", "No lower state came from starting with parallel or opposed spins. The first, coarse run had moments, which died in the relaxation."]}, "run_times": {"relaxation_and_ground_state": ["The learned potential PET-MAD, first guess at the structure, which DFT may not use (4 atoms): 12 s on 4 vCPUs (Intel Xeon).", "Our DFT code, r²SCAN single point, 7 runs: from 5 s (4 atoms, 5×5×5 k-mesh, spin-polarised) to 16 s (8 atoms, 256 k-points, spin-polarised, light settings) on 4 vCPUs (Intel Xeon), summing to 58 s.", "Our DFT code, r²SCAN relaxation, 3 runs (4 atoms, 4 steps): from 9 s (9×9×9 k-mesh, spin-polarised) to 11 s (15×15×15 k-mesh) on 4 vCPUs (Intel Xeon), summing to 30 s.", "Our DFT code, r²SCAN single point with band energies (4 atoms, 9×9×9 k-mesh, bands at 132 k-points): 8 s on 4 vCPUs (Intel Xeon).", "Together these used 7.2 vCPU-minutes."]}}